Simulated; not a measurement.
{"formula": "Pd4Al3", "space_group": "R-3", "property": "electric field gradients and quadrupole couplings", "method": {"name": "r²SCAN", "program": "our DFT code", "known_error": "In our tests on 74 crystals, 83 quadrupole couplings of various elements lay typically 10% from the measured ones, and within 25% four times in five, though small ones can be far off."}, "notes": ["The gradients are for atoms at rest. Vzz is the tensor's principal value of largest size. A coupling is the size of eQVzz/h, for the isotope's tabulated quadrupole moment Q (Stone, IAEA, INDC(NDS)-0833, 2021). A site's number counts its element's sites in the structure's order."], "caution": "Some of these results are doubtful; see the notes after them.", "values": {"sites": {"Pd1": {"Vzz_1e21_V_per_m2": -1.58, "asymmetry": 0.0, "isotope": "105Pd", "quadrupole_coupling_size_MHz": 25.2, "highest_NQR_line_MHz": 7.57}, "Pd2": {"Vzz_1e21_V_per_m2": -9.66, "asymmetry": 0.0, "isotope": "105Pd", "quadrupole_coupling_size_MHz": 154, "highest_NQR_line_MHz": 46.2}, "Pd3": {"Vzz_1e21_V_per_m2": -3.57, "asymmetry": 0.18, "isotope": "105Pd", "quadrupole_coupling_size_MHz": 56.9, "highest_NQR_line_MHz": 17.0}, "Al": {"Vzz_1e21_V_per_m2": -0.76, "asymmetry": 0.44, "Vzz_axis": "towards a neighbouring Pd", "isotope": "27Al", "quadrupole_coupling_size_MHz": 2.68, "highest_NQR_line_MHz": 0.778}}}, "structure": {"cell": {"a": 11.414, "c": 5.328}, "sites": [["Pd", "3a", 0, 0, 0], ["Pd", "3b", 0, 0, 0.5], ["Pd", "18f", 0.0495, 0.2504, 0.1769], ["Al", "18f", 0.0464, 0.2295, 0.6851]], "relaxed_in": "r²SCAN", "starting_structure": "a calculated one from the Alexandria database"}, "ground_state": {"method": "r²SCAN", "program": "our DFT code", "energy_above_hull_meV_per_atom": 51, "magnetic_order": "none"}, "notes_on_the_results": {"notes": ["By Löwdin's projections, Al's p orbital along the axis of Vzz holds 0.78 electrons, and the two across it 0.73 each on average. These counts move charge from anions to cations, so they compare only between sites with like neighbours, and to about 0.03 electron. In our tests an imbalance of under 0.2 electron followed the gradient poorly.", "The gradient at Pd1, Pd2 and Pd3 is what is left of large parts that cancel. In our repeats of gradients over 0.3 × 10²¹ V/m² that passed our other checks, our DFT code's and VASP's sizes differed by over a quarter at 3 of 36 sites of Pd and 12 of 55 of Pt.", "At Pd1, Pd2 and Pd3, a coarser mesh of k-points may change the gradient by up to a quarter, or by 0.04 × 10²¹ V/m² where it is small."]}, "run_times": {"this_property": ["Our DFT code, r²SCAN single point with electric field gradients, 2 runs (14 atoms): 9 s (490 k-points) and 16 s (1,080 k-points) on 16 vCPUs (AMD EPYC).", "Our DFT code, r²SCAN single point (14 atoms, 490 k-points): 12 s on 16 vCPUs (AMD EPYC).", "Together these used 9.9 vCPU-minutes."]}}